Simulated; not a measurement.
{"formula": "C18H8B2N4S4", "space_group": "P-1", "property": "Bader charges", "method": {"name": "r²SCAN+rVV10, with Bader's analysis of the density", "program": "our DFT code", "known_error": "In our tests on over 100 crystals, our DFT code's and VASP's mean charges of an element differed by 0.01 e in the median, and by about 0.3 e at most, in perchlorates, where our DFT code's match a calculation with all the electrons."}, "notes": ["Sites are numbered by element in the order of the structure's list, and are given only where an element's atoms differ by 0.05 e or more.", "A Bader charge is not an oxidation state: in a salt it's usually smaller, and in an alloy it also counts how the atoms share the space.", "Our own script averages the atoms' charges, and gives any maximum of the density on a bond between two like atoms of a non-metal or metalloid to those atoms."], "caution": "The crystal's structure or ground state is in some doubt; see the notes after the results.", "structure": {"cell": {"a": 6.769, "b": 7.12, "c": 10.568, "alpha": 80.98, "beta": 79.33, "gamma": 63.98}, "sites": [["C", "2i", 0.0079, 0.2767, 0.2275], ["C", "2i", 0.0536, 0.9397, 0.337], ["C", "2i", 0.113, 0.9552, 0.002], ["C", "2i", 0.145, 0.079, 0.2782], ["C", "2i", 0.1744, 0.0023, 0.6591], ["C", "2i", 0.2185, 0.665, 0.7672], ["C", "2i", 0.2201, 0.7486, 0.0592], ["C", "2i", 0.2394, 0.07, 0.9486], ["C", "2i", 0.31, 0.8044, 0.7121], ["H", "2i", 0.0788, 0.3851, 0.183], ["H", "2i", 0.3217, 0.0311, 0.2732], ["H", "2i", 0.3244, 0.5108, 0.8069], ["H", "2i", 0.4862, 0.7578, 0.7092], ["B", "2i", 0.0134, 0.3861, 0.5408], ["N", "2i", 0.3, 0.5794, 0.1072], ["N", "2i", 0.3379, 0.1677, 0.9043], ["S", "2i", 0.2097, 0.6917, 0.408], ["S", "2i", 0.2718, 0.1886, 0.5865]], "relaxed_in": "r²SCAN+rVV10", "starting_structure": "a measured one from the Crystallography Open Database"}, "values": {"mean_charges_e": {"C": 0.2, "H": 0.09, "B": 1.15, "N": -1.18, "S": -0.46}, "charges_of_unlike_sites_e": {"C1": -0.04, "C2": -0.18, "C3": 0.25, "C4": -0.03, "C5": -0.18, "C6": -0.03, "C7": 0.99, "C8": 0.99, "C9": -0.02}, "mean_basin_volumes_Å3": {"C": 10.0, "H": 6.4, "B": 7.3, "N": 21.6, "S": 28.2}}, "ground_state": {"method": "r²SCAN+rVV10", "program": "our DFT code", "energy_above_hull_meV_per_atom": 424, "magnetic_order": "none"}, "notes_on_the_results": {"notes": ["The remaining notes are on the crystal's structure and ground state.", "In our tests on crystals of molecules, so narrow a gap in r²SCAN+rVV10 was typically 25 to 40% narrower than HSE06's, which may itself be too narrow."]}, "run_times": {"this_property": ["Our DFT code, r²SCAN+rVV10 single point with Bader charges (36 atoms, 100 k-points): 47 s on 16 vCPUs (Intel Xeon)."]}}